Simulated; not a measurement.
{"material": "amorphous SiO₂/largely crystalline HfO₂ with an oxide layer of 75% V and 25% Nb", "family": "dipole layers between amorphous silica and largely crystalline hafnia", "design": {"dopant": "V", "codopant": "Nb", "share": 25}, "added_cations_1e14_per_cm2": {"Nb": 1.81, "V": 5.44}, "method": "Learned potentials made this structure. NEP89 quenched the two films, and PET-MAD relaxed them, and then, with every mass set to 25 u, melted the middle of the stack at 5000 K, held it at 3200 K for 4.5 ps, cooled it to 1400 K in 9 ps and then to 100 K, and relaxed it. r²SCAN at 500 eV (PAW, Γ point, dipole correction) then relaxed it for up to 12 steps, towards 0.12 eV/Å. Atoms tagged 0 stayed where the potentials put them, and those tagged 2 moved as one body. The undoped stacks' and crystalline oxides' values were calculated beforehand in the DFT code, with the same PAW files. A threshold shift is the vacuum step of a blank, which is the same stack with a layer of HfO₂, less this stack's.", "check_against_measurements": "This method missed its check: for six elements, differences between mean shifts were 0.32 V off, where 0.25 was allowed and predicting no change gives 0.44. That supports a large change's direction, and not its size. The other quantities are unchecked. No measured shift was compared for Nb. No measured shift was compared for V.", "limits": "There is no silicon channel, gate metal or fixed charge, and the layer was put at the interface by hand. The potentials have no explicit long-range electrostatics. PET-MAD's energies favour large dipoles more than r²SCAN's do, so it probably exaggerates differences between layers. The slab's free faces can set its gap. The melt's height is fixed by an assumed volume for each oxide, which the added thickness mostly repeats.", "note": "This is one small glass. Its step scatters from glass to glass by 0.6 to 1.2 V, depending on the layer, so only the mean of many is a prediction. A state's shares are as the DFT code divides it among the atoms, and another division would give other shares.", "zero_of_the_shifts": "The blank only adds HfO₂ to HfO₂, which should shift nothing, yet its vacuum step lies 0.26 ± 0.05 V from that of the stack with no layer, for an unknown cause. So the zero of these shifts is unsure by about that much, and those from the blank were mostly more negative than the measured ones.", "threshold_shift_of_all_cells_V": {"mean": -0.271, "standard_error": 0.072, "cells": 125, "mean_from_the_stack_with_no_layer": -0.012}, "r2SCAN": {"vacuum_step_hafnia_less_silica_eV": -1.043, "slab_gap_eV": 2.435, "highest_filled_state_shares": {"O": 0.96, "Si": 0.0, "Hf": 0.04, "Nb": 0.0, "V": 0.0}, "lowest_empty_state_shares": {"O": 0.24, "Si": 0.01, "Hf": 0.0, "Nb": 0.21, "V": 0.53}, "threshold_shift_V": 0.496, "largest_force_left_eV_per_angstrom": 0.115, "dopants": {"Nb": {"effective_coordination_number": 4.7, "oxygen_bond_angstrom": 1.935, "share_of_its_oxygens_on_Si": 0.36, "share_of_its_oxygens_on_Hf": 0.18}, "V": {"effective_coordination_number": 3.94, "oxygen_bond_angstrom": 1.728, "share_of_its_oxygens_on_Si": 0.22, "share_of_its_oxygens_on_Hf": 0.35}}, "Si_O_Si_bridges": 42, "oxygens_on_one_Si": 12, "O_O_bonds": 0}, "structure_from_the_learned_potentials": {"cell_angstrom": [10.5, 10.5, 30.0], "elements": "O O Si Si O O O O O Si O O O Si Si Si O O Si O Si O O Si O Si O Si O O O O O O O Si Si O Si O Si Si Si O O O Si Si O Si O O O O Si O O Si O O O O O O Si O O O O O Si O Hf O O O O Hf Hf Hf O O O O O Hf O Hf O Hf O O O O Hf Hf O O Hf O O O Hf Hf Hf O O O O Hf O O Hf O O Hf Hf O O O O O O O O Hf O Hf O O O O Hf O O O Hf Hf O Hf O O Hf O Nb O O O O O O V O O O O O O O V O O O V Nb V O O O V O V", "tags": "0101110001010011111010110011101101100000001000010100000110111011010100112212122211112121211122221212111212221122211211221221111211121221222112121111111111111111111111111111", "positions_angstrom": [[4.548, 9.423, 6.266], [9.96, 3.49, 9.283], [1.286, 8.733, 8.875], [0.695, 2.524, 9.743], [2.702, 4.368, 12.344], [3.094, 0.906, 10.53], [8.358, 1.677, 8.436], [8.595, 7.397, 7.73], [8.01, 4.345, 7.542], [3.927, 6.564, 10.205], [7.079, 8.586, 5.777], [0.604, 1.474, 10.992], [4.397, 6.359, 8.653], [4.321, 5.8, 7.157], [5.352, 8.649, 11.726], [1.3, 0.061, 18.269], [8.951, 8.732, 9.944], [8.295, 5.84, 12.528], [9.023, 5.108, 11.27], [0.946, 1.65, 8.418], [9.367, 7.361, 9.154], [2.76, 8.645, 8.188], [6.373, 1.461, 9.87], [4.248, 4.255, 11.883], [8.089, 6.135, 5.55], [7.242, 4.876, 6.197], [1.565, 8.642, 14.978], [3.41, 2.327, 9.841], [5.264, 0.479, 17.405], [6.336, 0.711, 5.294], [4.329, 8.065, 10.62], [2.37, 6.268, 10.625], [6.229, 2.314, 7.334], [9.854, 6.356, 18.812], [1.379, 6.439, 13.177], [0.662, 1.818, 6.808], [0.393, 9.435, 6.201], [3.767, 2.085, 8.268], [6.037, 2.273, 5.736], [2.039, 2.406, 6.232], [8.977, 3.139, 8.005], [6.831, 1.205, 8.334], [1.75, 0.262, 11.211], [0.237, 0.528, 5.902], [6.647, 10.227, 7.713], [4.456, 2.57, 5.595], [3.451, 2.866, 6.851], [8.165, 9.346, 11.203], [1.895, 8.942, 5.759], [1.611, 5.514, 11.89], [9.952, 2.892, 6.723], [6.951, 3.549, 5.225], [3.434, 4.455, 7.133], [9.718, 8.455, 5.607], [8.378, 7.651, 6.142], [4.49, 3.094, 10.766], [2.098, 3.322, 9.893], [3.227, 8.516, 6.614], [8.176, 3.679, 11.017], [0.132, 4.887, 11.508], [1.982, 10.264, 12.717], [3.613, 6.975, 6.286], [5.164, 3.954, 13.195], [4.798, 5.564, 11.135], [6.135, 9.835, 6.216], [8.832, 6.076, 9.978], [0.512, 7.299, 9.052], [4.561, 9.669, 12.68], [0.296, 9.447, 7.814], [5.799, 5.492, 6.591], [7.604, 7.211, 13.077], [1.331, 9.498, 10.277], [1.489, 0.191, 23.246], [5.324, 8.945, 22.766], [1.677, 5.356, 19.407], [0.121, 0.195, 24.718], [1.424, 7.234, 21.034], [9.326, 1.94, 24.346], [1.488, 7.191, 23.244], [9.326, 8.939, 24.348], [7.113, 5.42, 19.394], [7.581, 6.991, 17.384], [5.345, 8.396, 16.432], [9.223, 9.075, 19.419], [5.369, 7.194, 24.725], [8.046, 7.31, 19.436], [8.181, 0.19, 24.774], [5.387, 5.485, 20.515], [2.601, 1.941, 22.962], [0.037, 5.508, 20.647], [4.102, 3.943, 20.468], [7.778, 1.485, 16.976], [0.122, 7.194, 24.719], [8.181, 3.691, 24.773], [4.073, 8.939, 24.35], [6.738, 7.191, 23.251], [9.32, 7.118, 21.083], [0.074, 5.447, 22.761], [2.714, 7.289, 19.174], [7.849, 1.941, 22.962], [1.489, 9.15, 19.175], [6.322, 2.528, 18.832], [8.112, 3.637, 19.186], [1.488, 3.691, 23.245], [5.418, 8.902, 20.411], [8.18, 7.19, 24.775], [5.369, 0.193, 24.723], [7.85, 5.442, 22.961], [3.683, 1.578, 19.761], [5.351, 2.076, 20.61], [7.852, 8.94, 22.962], [5.37, 3.693, 24.725], [4.073, 5.44, 24.351], [6.846, 8.998, 19.046], [1.307, 3.464, 21.042], [4.074, 1.94, 24.351], [8.484, 10.449, 18.115], [6.615, 7.309, 21.046], [0.074, 8.945, 22.762], [5.323, 5.446, 22.767], [4.152, 7.176, 20.648], [0.121, 3.692, 24.717], [2.928, 3.692, 24.773], [3.493, 5.64, 15.495], [9.304, 3.863, 20.806], [10.371, 1.953, 20.656], [6.563, 3.69, 21.152], [6.738, 0.19, 23.251], [6.104, 0.227, 21.07], [8.725, 1.51, 19.587], [4.818, 3.722, 16.939], [2.929, 0.19, 24.773], [2.545, 3.189, 19.438], [0.074, 1.946, 22.76], [2.602, 8.941, 22.958], [0.698, 0.186, 21.218], [9.325, 5.441, 24.347], [6.737, 3.691, 23.251], [5.322, 1.946, 22.767], [0.525, 5.293, 17.531], [9.889, 3.794, 18.227], [2.928, 7.191, 24.772], [0.132, 8.787, 20.722], [2.601, 5.441, 22.96], [7.446, 1.952, 11.378], [4.274, 5.86, 18.481], [5.868, 2.108, 15.304], [1.193, 1.544, 19.085], [2.609, 0.059, 17.343], [7.412, 3.956, 17.034], [0.393, 5.824, 15.629], [6.513, 2.6, 17.008], [4.108, 8.884, 18.731], [5.926, 1.446, 12.468], [7.904, 9.419, 16.41], [2.068, 6.845, 17.279], [10.361, 0.022, 17.543], [7.748, 2.824, 13.342], [6.105, 7.442, 12.518], [6.144, 2.6, 13.734], [3.554, 7.716, 13.899], [6.572, 9.388, 10.925], [3.834, 10.088, 15.221], [3.737, 4.954, 17.03], [1.871, 6.873, 15.01], [3.189, 9.337, 13.848], [2.295, 3.967, 17.474], [8.488, 8.491, 12.533], [7.495, 7.22, 14.677], [7.025, 8.007, 16.202], [8.549, 0.456, 11.419], [4.24, 9.81, 17.079]]}, "structure_after_r2SCAN": {"cell_angstrom": [10.5, 10.5, 30.0], "elements": "O O Si Si O O O O O Si O O O Si Si Si O O Si O Si O O Si O Si O Si O O O O O O O Si Si O Si O Si Si Si O O O Si Si O Si O O O O Si O O Si O O O O O O Si O O O O O Si O Hf O O O O Hf Hf Hf O O O O O Hf O Hf O Hf O O O O Hf Hf O O Hf O O O Hf Hf Hf O O O O Hf O O Hf O O Hf Hf O O O O O O O O Hf O Hf O O O O Hf O O O Hf Hf O Hf O O Hf O Nb O O O O O O V O O O O O O O V O O O V Nb V O O O V O V", "tags": "0101110001010011111010110011101101100000001000010100000110111011010100112212122211112121211122221212111212221122211211221221111211121221222112121111111111111111111111111111", "positions_angstrom": [[4.548, 9.423, 6.266], [9.963, 3.496, 9.271], [1.286, 8.733, 8.875], [0.696, 2.537, 9.733], [2.684, 4.398, 12.324], [3.095, 0.92, 10.518], [8.358, 1.677, 8.436], [8.595, 7.397, 7.73], [8.01, 4.345, 7.542], [3.932, 6.585, 10.199], [7.079, 8.586, 5.777], [0.609, 1.492, 10.985], [4.397, 6.359, 8.653], [4.321, 5.8, 7.157], [5.371, 8.668, 11.711], [1.315, 0.202, 18.214], [8.962, 8.755, 9.93], [8.306, 5.864, 12.542], [9.025, 5.134, 11.278], [0.946, 1.65, 8.418], [9.366, 7.372, 9.156], [2.76, 8.645, 8.188], [6.373, 1.476, 9.866], [4.232, 4.278, 11.874], [8.089, 6.135, 5.55], [7.242, 4.876, 6.197], [1.551, 8.739, 14.933], [3.409, 2.342, 9.836], [5.26, 0.604, 17.366], [6.336, 0.711, 5.294], [4.353, 8.082, 10.603], [2.372, 6.307, 10.614], [6.229, 2.314, 7.334], [9.844, 6.468, 18.789], [1.37, 6.503, 13.143], [0.662, 1.818, 6.808], [0.393, 9.435, 6.201], [3.767, 2.085, 8.268], [6.037, 2.273, 5.736], [2.039, 2.406, 6.232], [8.977, 3.139, 8.005], [6.831, 1.205, 8.334], [1.75, 0.283, 11.19], [0.237, 0.528, 5.902], [6.647, 10.227, 7.713], [4.456, 2.57, 5.595], [3.451, 2.866, 6.851], [8.183, 9.368, 11.192], [1.895, 8.942, 5.759], [1.607, 5.556, 11.877], [9.952, 2.892, 6.723], [6.951, 3.549, 5.225], [3.434, 4.455, 7.133], [9.718, 8.455, 5.607], [8.378, 7.651, 6.142], [4.481, 3.115, 10.762], [2.097, 3.335, 9.873], [3.227, 8.516, 6.614], [8.197, 3.698, 11.019], [0.134, 4.918, 11.497], [1.992, 10.302, 12.699], [3.613, 6.975, 6.286], [5.142, 3.976, 13.19], [4.793, 5.584, 11.133], [6.135, 9.835, 6.216], [8.821, 6.097, 9.987], [0.512, 7.299, 9.052], [4.576, 9.69, 12.659], [0.296, 9.447, 7.814], [5.799, 5.492, 6.591], [7.624, 7.243, 13.072], [1.334, 9.508, 10.272], [1.466, 0.333, 23.209], [5.301, 9.087, 22.729], [1.655, 5.485, 19.361], [0.098, 0.337, 24.681], [1.42, 7.377, 20.989], [9.303, 2.083, 24.309], [1.465, 7.333, 23.207], [9.303, 9.081, 24.311], [7.093, 5.544, 19.358], [7.597, 7.101, 17.368], [5.392, 8.535, 16.394], [9.231, 9.191, 19.362], [5.346, 7.336, 24.688], [8.04, 7.436, 19.415], [8.158, 0.333, 24.737], [5.381, 5.606, 20.49], [2.578, 2.083, 22.925], [0.03, 5.648, 20.613], [4.088, 4.072, 20.46], [7.756, 1.586, 16.932], [0.098, 7.336, 24.682], [8.158, 3.834, 24.736], [4.05, 9.082, 24.312], [6.714, 7.333, 23.214], [9.316, 7.258, 21.052], [0.05, 5.589, 22.724], [2.701, 7.401, 19.114], [7.826, 2.083, 22.925], [1.486, 9.292, 19.124], [6.312, 2.637, 18.801], [8.092, 3.761, 19.128], [1.465, 3.833, 23.208], [5.411, 9.031, 20.356], [8.157, 7.332, 24.738], [5.346, 0.335, 24.686], [7.827, 5.584, 22.924], [3.688, 1.717, 19.693], [5.336, 2.204, 20.578], [7.828, 9.082, 22.925], [5.346, 3.835, 24.688], [4.05, 5.582, 24.314], [6.84, 9.119, 19.015], [1.303, 3.593, 21.001], [4.051, 2.082, 24.314], [8.516, 10.574, 18.061], [6.596, 7.438, 21.008], [0.051, 9.087, 22.725], [5.3, 5.588, 22.73], [4.144, 7.292, 20.574], [0.098, 3.834, 24.68], [2.905, 3.834, 24.736], [3.444, 5.719, 15.434], [9.302, 3.997, 20.728], [10.366, 2.093, 20.612], [6.555, 3.816, 21.111], [6.715, 0.332, 23.214], [6.081, 0.355, 21.025], [8.735, 1.631, 19.533], [4.772, 3.791, 16.879], [2.906, 0.333, 24.736], [2.548, 3.323, 19.402], [0.05, 2.088, 22.723], [2.579, 9.083, 22.921], [0.699, 0.327, 21.17], [9.302, 5.583, 24.31], [6.714, 3.834, 23.214], [5.299, 2.088, 22.73], [0.493, 5.4, 17.486], [9.842, 3.905, 18.126], [2.905, 7.333, 24.735], [0.136, 8.931, 20.673], [2.578, 5.583, 22.923], [7.456, 1.967, 11.376], [4.233, 5.944, 18.416], [5.825, 2.12, 15.271], [1.189, 1.684, 19.033], [2.623, 0.192, 17.291], [7.342, 4.045, 16.944], [0.353, 5.93, 15.585], [6.468, 2.675, 16.976], [4.102, 8.996, 18.667], [5.906, 1.473, 12.424], [7.97, 9.517, 16.36], [2.049, 6.971, 17.22], [10.381, 0.157, 17.48], [7.726, 2.826, 13.325], [6.125, 7.462, 12.502], [6.115, 2.615, 13.711], [3.534, 7.764, 13.884], [6.592, 9.412, 10.919], [3.834, 10.17, 15.18], [3.706, 5.038, 16.968], [1.836, 6.967, 14.982], [3.193, 9.392, 13.821], [2.258, 4.079, 17.437], [8.512, 8.509, 12.515], [7.522, 7.293, 14.672], [7.063, 8.12, 16.177], [8.564, 0.474, 11.423], [4.25, 9.924, 17.035]]}, "run_times": ["melt and quench of 2 cells with the learned potential PET-MAD, 64 runs (172 atoms): 3,737 to 7,446 s each on 4 vCPUs (AMD EPYC, Intel Xeon).", "r²SCAN relaxation, 128 runs (172 atoms): 113 to 1,363 s each on 16 vCPUs (AMD EPYC, Intel Xeon).", "HSE06 single point, 4 runs (172 atoms): 660 to 1,230 s each on 16 vCPUs (AMD EPYC, Intel Xeon)."]}